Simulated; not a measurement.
{"formula": "WO3", "space_group": "P2_1/c", "property": "a calculation that gave no result", "of": "the paramagnet's gap, local moments and mass enhancement, from its d electrons' repulsion", "method": {"name": "DFT+DMFT, starting from the crystal as relaxed in r²SCAN", "program": "Quantum ESPRESSO 7.5", "settings": {"double_counting": "following", "kelvin": 600, "anion_u": true}, "in_general": "Dynamical mean-field theory solves open d shells' density–density repulsion by quantum Monte Carlo, without magnetic order, spin–orbit coupling or correlations between atoms. It starts from DFT, with a fixed U lowering anions' p levels. U is from linear response (±0.5 eV), and J 70% of the atom's. Gaps are mostly within 1 eV of measurement (Fe₂O₃'s is nearly doubled), γ within about threefold. Some Mott insulators stay metallic. Its bands are r²SCAN's, or PBEsol's if that loop fails, lets a d count run away or loses a high spin. In our tests its gaps on r²SCAN's and PBEsol's bands differed by up to about 0.8 eV, either way. On r²SCAN's its γ was lower in 9 of 10 metals, typically by 15%, and so further below measurement in 8. On r²SCAN's bands over a third of the high-spin oxides of Mn, Fe and Co didn't settle, and so got no values. On PBEsol's, the fluoride MnF₂'s gap is 2 to 4 eV too narrow. Quantum ESPRESSO gives the bands and U. TRIQS gives the orbitals and lattice sums, and w2dynamics the Monte Carlo, which TRIQS repeats. Our own scripts run the loop, fit the self-energy, and derive gaps, masses and γ."}, "notes": ["Its times may leave out other runs that it had begun."], "structure": {"cell": {"a": 7.341, "b": 7.554, "c": 10.603, "beta": 133.12}, "sites": [["W", "4e", 0.0331, 0.0301, 0.2807], ["W", "4e", 0.4688, 0.5255, 0.7168], ["O", "4e", 0.0229, 0.2406, 0.7353], ["O", "4e", 0.2134, 0.0106, 0.9951], ["O", "4e", 0.2238, 0.0355, 0.5055], ["O", "4e", 0.2787, 0.5339, 0.2787], ["O", "4e", 0.2801, 0.5336, 0.7807], ["O", "4e", 0.5026, 0.7405, 0.2206]], "relaxed_in": "r²SCAN", "starting_structure": "a measured one from the Crystallography Open Database"}, "notes_on_the_results": {"notes": ["In PBEsol without spin, the d shells of W1 and W2 have under 0.25 states in the nearest 1.5 eV of the filled bands or of the empty ones. That is this method's cut-off, so it finds no open shell to correlate."]}, "run_times": {"this_calculation": ["Quantum ESPRESSO, PBEsol ground state with its orbital projections (32 atoms): 62 s on 16 vCPUs (AMD EPYC)."]}}